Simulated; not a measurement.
{"formula": "SrCu2Ga5", "space_group": "Immm", "property": "plasma frequency and Fermi velocity", "method": {"name": "r²SCAN", "program": "The DFT code and BoltzTraP2 26.3.1", "known_error": "In our tests on 28 metals, its plasma frequencies missed the measured ones by 13% in the median and were mostly too high, most of all in the magnets Fe and FeSn, at 1.7 and 2.6 times the measured."}, "notes": ["BoltzTraP2 interpolated the bands from 645 irreducible k-points. The sums over the Fermi surface are at 300 K, without spin–orbit coupling. The plasma frequency is Drude's, unscreened. All electrons are taken to have one mean free path λ, which isn't calculated. Correlations that make electrons heavier are left out."], "structure": {"cell": {"a": 4.059, "b": 7.093, "c": 9.868}, "sites": [["Sr", "2a", 0, 0, 0], ["Cu", "4j", 0.5, 0, 0.2592], ["Ga", "2d", 0.5, 0, 0.5], ["Ga", "8l", 0, 0.1895, 0.3491]], "relaxed_in": "r²SCAN", "starting_structure": "a calculated one from the Open Quantum Materials Database"}, "values": {"plasma_frequency_eV": 5.47, "rms_fermi_velocity_1e5_m_per_s": 8.7, "resistivity_times_mean_free_path_1e-16_ohm_m2": 14.9, "lowest_plasma_frequency_eV": 4.81, "highest_plasma_frequency_eV": 6.27, "resistivity_times_mean_free_path_along_best_axis_1e-16_ohm_m2": 11.6, "resistivity_times_mean_free_path_along_worst_axis_1e-16_ohm_m2": 18.2}, "ground_state": {"method": "r²SCAN", "program": "dft", "energy_above_hull_meV_per_atom": 43, "magnetic_order": "none"}, "notes_on_the_results": {"notes": ["The plasma frequency is 6.27 eV along a, 5.22 along c and 4.81 along b, with a root mean square of 5.47. On their own k-mesh, these sums have 0.27 states per eV and atom at the Fermi level.", "The resistivity times λ is 11.6 × 10⁻¹⁶ Ω m² along a, 16.5 along c and 18.2 along b, with a harmonic mean of 14.9."]}, "run_times": {"this_property": ["r²SCAN single point with band energies (8 atoms, 320 k-points, bands at 98 k-points): 30 s on 4 vCPUs (Intel Xeon).", "r²SCAN single point with band energies, 4 runs (8 atoms, 320 k-points): from 11 s (bands at 244 k-points) to 20 s (bands at 320 k-points) on 16 vCPUs (AMD EPYC), summing to 56 s.", "BoltzTraP2, band interpolation and Boltzmann transport, 3 runs (8 atoms, 4 bands): from 8 s (98 irreducible k-points) to 8 s (645 irreducible k-points) on 4 vCPUs (AMD EPYC), summing to 24 s.", "Together these used 19 vCPU-minutes."]}}